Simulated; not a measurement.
{"conductor": "Ir (fcc)", "boundary": "Σ5 (001) twist boundary", "disorientation_deg": 36.9, "series": ["The resistance of grain boundaries in Ir (fcc): twist on (001)", "The resistance of the Σ5 (001) twist boundary in cubic conductors"], "method": "Landauer transmission at zero bias between two semi-infinite perfect crystals, from plane-wave PAW DFT in our DFT code, in r²SCAN, PBEsol, LAK (the meta-GGA of Lebeda, Aschebrock and Kümmel) and PBEsol+SOC (with spin–orbit coupling), all on one structure. The junction's potential comes from a slab of 140 atoms, with about 15 Å or more of each crystal, k-points that span 38 Å or more, a Gaussian smearing of 0.1 eV and no search for lower electronic states. In r²SCAN, PBEsol and LAK the program then solved that slab again with Fermi–Dirac occupations at 300 K, on k-points that it chose for an error of 1% in the resistance (400 inequivalent ones in r²SCAN, where the table of runs counts the first run's). Each crystal's potential comes from a bulk run of its own. The plane waves fade out smoothly around 570 eV in r²SCAN, 330 eV in PBEsol, 570 eV in LAK and 330 eV in PBEsol+SOC. The conductance per area, G, is averaged over the electrons' energies at 300 K, with the atoms at rest, and is summed over 718 inequivalent k-points in r²SCAN, which the program refined. With G₁ and G₂ the perfect crystals' ballistic conductances, the specific resistance is 1/G − (1/G₁ + 1/G₂)/2, a formula that takes the arriving electrons' directions to be randomised. 1 fΩ m² is 10⁻¹⁵ Ω m². In PBEsol+SOC we left out the program's second self-consistent run, at 300 K and on refined k-points.", "structure_found_by": "The clean boundary is flat, ordered and at 0 K. 1,067 trials on interatomic potentials, ranked by the learned potential PET-MAD, proposed its forms. r²SCAN relaxed the best in a periodic bicrystal, whose boundaries are about 14 Å apart, and this is the lowest that ended soundly, or the simplest that ties with it. It was then set between two perfect crystals at r²SCAN's lattice, which were held at the offset of that bicrystal's grains, and r²SCAN relaxed the 23 Å between them again, in a slab with about 7 Å or more of each.", "tests": "On 15 ordered grain boundaries in 11 conductors, 25 Å of each crystal in the slab changed the resistance by at most 0.5%. Relaxing a region about 10 Å thicker around each of those boundaries changed its resistance by at most 2%. As a second code, SIESTA with TBtrans repeated 200 of our smaller ordered boundaries in PBEsol, on the same structures and by the same formula. Of those, 95 had a guest, and 183 were drawn at random. It gave no result on 2 more. Our DFT code's whole resistance differed from SIESTA's by a median 1.3%, and by at most 20%.", "lab_check": "This method missed its lab check. As a share of what measured polycrystals show for each boundary crossed, which is itself uncertain by up to twofold, the median resistance of clean coincidence boundaries was about 90% in Al, 20% in Cu and 20% in Ni. Against less certain measurements it was about 50% in Au and 80% in Mo. Aluminium's coherent twin resisted 9 times as much as in its one measurement, in each of two programs. Earlier studies by this method missed too, as real boundaries in bulk metals resisted more than the calculated ones.", "results": {"r²SCAN": {"specific_resistance_fOhm_m2": 0.603, "conductance_per_fOhm_m2": 0.9116, "perfect_crystal's_ballistic_conductance_per_fOhm_m2": 2.03, "percent_of_channels_reflected": 55.0, "percent_that_must_reflect_for_want_of_a_channel_at_the_same_wavevector_of_this_cell": 6.0, "program's_estimate_of_the_k_sum's_error_in_the_conductance_percent": 0.6}, "PBEsol": {"specific_resistance_fOhm_m2": 0.599, "conductance_per_fOhm_m2": 0.9178, "perfect_crystal's_ballistic_conductance_per_fOhm_m2": 2.04, "percent_of_channels_reflected": 55.0, "percent_that_must_reflect_for_want_of_a_channel_at_the_same_wavevector_of_this_cell": 6.0, "program's_estimate_of_the_k_sum's_error_in_the_conductance_percent": 0.5}, "LAK": {"specific_resistance_fOhm_m2": 0.624, "conductance_per_fOhm_m2": 0.8883, "perfect_crystal's_ballistic_conductance_per_fOhm_m2": 1.99, "percent_of_channels_reflected": 55.4, "percent_that_must_reflect_for_want_of_a_channel_at_the_same_wavevector_of_this_cell": 7.0, "program's_estimate_of_the_k_sum's_error_in_the_conductance_percent": 0.7}, "PBEsol+SOC": {"specific_resistance_fOhm_m2": 0.612, "conductance_per_fOhm_m2": 0.8836, "perfect_crystal's_ballistic_conductance_per_fOhm_m2": 1.92, "percent_of_channels_reflected": 54.0, "percent_that_must_reflect_for_want_of_a_channel_at_the_same_wavevector_of_this_cell": 6.0, "program's_estimate_of_the_k_sum's_error_in_the_conductance_percent": 0.6}}, "range_across_methods_as_percent_of_their_mean": 4.0, "resistivity_that_one_such_boundary_across_a_line_every_10_nm_would_add_uOhm_cm": {"r²SCAN": 6.03, "PBEsol": 5.99, "LAK": 6.24, "PBEsol+SOC": 6.12}, "copper_calculated_likewise": {"boundary": "Σ5 (001) twist boundary", "specific_resistance_fOhm_m2": {"r²SCAN": 0.158, "PBEsol": 0.16, "LAK": 0.156}, "this_boundary's_over_that": {"r²SCAN": 3.8, "PBEsol": 3.7, "LAK": 4.0}}, "the_boundary": {"about": "In r²SCAN, for the clean boundary in the periodic bicrystal. A bond joins atoms within 3.28 Å. An atom is disturbed if its neighbours lie, as a root mean square, over a tenth of the shortest bond from their places in either grain.", "lattice_constants_A": [3.845, 3.845, 3.845], "energy_J_m2": 1.34, "excess_volume_A3_per_A2": 0.26, "repeat's_area_A2": 37.0, "the_boundary's_plane_is": "no mirror or glide plane", "disturbed_atoms_per_nm2": 27.1, "net_bonds_missing_per_nm2": 21.6, "shortest_distances_A": {"bicrystal": {"Ir–Ir": 2.5}, "bulk": {"Ir–Ir": 2.72}}}, "its_electrons": {"method": "r²SCAN", "percent_reflected_at_0.15_eV_below_the_Fermi_level_at_it_and_0.15_eV_above": [56, 55, 54], "least_and_most_Bader_charge_e": {"between_the_crystals": {"Ir": [-0.01, 0.02]}, "in_the_lower_crystal": {"Ir": 0.0}}}, "structure": {"repeat_in_the_plane_A": [[6.0794, 0.0, 0.0], [0.0, 6.0794, 0.0]], "lower_crystal": {"fills_the_heights_below_A": 2.056, "vectors_A": [[-1.2159, 2.4318, 0.0], [-2.4318, -1.2159, 0.0], [1.8238, -0.6079, 1.9225]], "atoms_A": [["Ir", 5.472, 4.256, 6.862]]}, "atoms_between_A": [["Ir", 1.824, 5.473, 3.017], ["Ir", 5.473, 4.256, 3.017], ["Ir", 3.04, 3.04, 3.015], ["Ir", 0.606, 1.824, 3.017], ["Ir", 4.256, 0.606, 3.017], ["Ir", 3.648, 4.864, 4.933], ["Ir", 1.215, 3.648, 4.933], ["Ir", 4.864, 2.431, 4.933], ["Ir", 2.431, 1.215, 4.933], ["Ir", 0.0, 0.0, 4.939], ["Ir", 5.463, 4.257, 6.863], ["Ir", 0.615, 1.822, 6.863], ["Ir", 3.039, 3.04, 6.854], ["Ir", 1.822, 5.464, 6.863], ["Ir", 4.257, 0.616, 6.863], ["Ir", 0.0, 0.0, 8.786], ["Ir", 1.205, 3.644, 8.782], ["Ir", 4.874, 2.435, 8.783], ["Ir", 3.644, 4.874, 8.782], ["Ir", 2.435, 1.205, 8.783], ["Ir", 3.039, 3.04, 10.683], ["Ir", 1.812, 5.472, 10.722], ["Ir", 5.472, 4.267, 10.722], ["Ir", 0.606, 1.813, 10.722], ["Ir", 4.266, 0.607, 10.722], ["Ir", 4.847, 2.444, 12.553], ["Ir", 2.443, 1.231, 12.553], ["Ir", 3.635, 4.848, 12.553], ["Ir", 1.231, 3.636, 12.553], ["Ir", -0.001, 0.0, 12.852], ["Ir", 3.037, 3.039, 14.591], ["Ir", 1.805, 0.596, 14.89], ["Ir", 0.593, 4.271, 14.89], ["Ir", 5.481, 1.808, 14.891], ["Ir", 4.269, 5.483, 14.89], ["Ir", 4.85, 3.646, 16.721], ["Ir", 1.224, 2.432, 16.721], ["Ir", 3.644, 1.226, 16.721], ["Ir", 2.43, 4.852, 16.721], ["Ir", -0.003, -0.001, 16.76], ["Ir", 3.037, 3.039, 18.657], ["Ir", 4.242, 5.474, 18.66], ["Ir", 0.602, 4.244, 18.66], ["Ir", 5.472, 1.834, 18.661], ["Ir", 1.832, 0.604, 18.661], ["Ir", 4.859, 3.655, 20.58], ["Ir", 2.421, 4.862, 20.581], ["Ir", 3.652, 1.217, 20.58], ["Ir", 1.214, 2.423, 20.58], ["Ir", -0.003, 6.079, 20.589], ["Ir", 0.605, 4.254, 22.51], ["Ir", 5.468, 1.824, 22.51], ["Ir", 4.252, 5.47, 22.51], ["Ir", 3.037, 3.039, 22.504], ["Ir", 1.821, 0.608, 22.51], ["Ir", 2.43, 4.863, 24.426], ["Ir", 1.213, 2.433, 24.426], ["Ir", -0.003, -0.001, 24.428], ["Ir", 4.86, 3.645, 24.426], ["Ir", 3.642, 1.216, 24.426]], "upper_crystal": {"fills_the_heights_above_A": 25.387, "vectors_A": [[-2.4318, 1.2159, 0.0], [-1.2159, -2.4318, 0.0], [1.8238, 0.6079, 1.9225]], "atoms_A": [["Ir", 4.86, 3.647, 20.581]]}}, "run_times": ["r²SCAN relaxation between two leads, in our DFT code (100 atoms): 26 s on one H200.", "r²SCAN transmission in our DFT code (140 atoms): 4,124 s on one H200.", "PBEsol transmission in our DFT code (140 atoms): 469 s on one H200.", "LAK transmission in our DFT code (140 atoms): 4,239 s on one H200.", "transmission in our DFT code, with no result as it passed its time limit: 7,204 s on one H200.", "PBEsol+SOC transmission in our DFT code, in which at least one calculation stopped for want of memory: 467 s on 32 vCPUs (AMD EPYC).", "PBEsol+SOC transmission in our DFT code (140 atoms): 746 s on one H200."]}